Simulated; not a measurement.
{"property": "core-level binding energies and their shifts (XPS)", "surface": "bare cubic TaN(100), distorted", "species": "SiHMe3 (trimethylsilane), after a reaction on the surface. It is split into C3H9Si (bonded to the surface's N) and H (bonded to the surface's Ta). Within the adsorbate 1 Si–H bond opened.", "series": ["Core levels of the products of the adsorption of trimethylsilyl compounds, Me3SiX, on bare cubic TaN(100), distorted, changing the group X"], "slab": "The slab was cut from the bulk crystal, with 3 atomic layers. The lowest is held at the bulk's places. The best arrangements from annealing with the learned potential PET-MAD-S were at most 0.01 eV lower in DFT. Here its cell has 48 Ta, 48 N, Si, 10 H and 3 C in all, on 1.54 nm², which makes 0.65 of the added species per nm². Real cubic TaN has vacancies. This perfect, thin slab distorts, which lifts one top N in four and lowers the energy by about 0.17 eV for each top Ta. That pattern is this cell's, not a measured one, and an adsorbate can change it. The clean face is metastable, as a rearranged form of a slab of 64 atoms lies about 0.9 eV lower in r²SCAN+rVV10.", "definition": "A binding energy is the energy that takes one electron out of that atom's core shell, with the other electrons relaxed and the nuclei held, as in the main line of an X-ray photoelectron spectrum (XPS). It counts from the Fermi level. For a shift from a gas, the clean face's work function is added. A shift is this line less the other, so that a positive one is a higher binding energy. Its initial-state part is the change in the depth of the shell's Kohn–Sham level without a hole, and its final-state part is the rest, which is negative where the hole is better screened. Satellites, multiplets and vibrations are left out.", "method": "Plane-wave PAW DFT in VASP 6.6.1, in r²SCAN, RPBE and PBEsol, all on that one structure, with a cutoff of 450 eV, real-space projectors, Gaussian smearing of 0.15 eV, a Γ-centred 3×3 mesh, and the Coulomb kernel cut off across the vacuum. The PAW files are Ta_pv, N_GW, Si_GW, H and C. Each energy is the difference of two self-consistent total energies, with and without the hole (ΔSCF). The hole is spherical and has no spin, and the rest of the core is frozen. The runs have no spin. The electron goes to the Fermi level. Our own classical correction, for a charge and its mirror image with the calculated dipole, takes out the repulsion of the hole's periodic images. Charges are Bader's, from critic2, and count the hole's own. They're only a rough guide to a shift, since a hole makes its atom's basin swell, and the border between two atoms of one element moves easily. So a species' gain of Bader electrons overstates what the hole draws from the slab, most of all where its atom is bonded to the surface. A bond here is a distance within about 0.4 Å of the sum of two covalent radii. For H that is 0.3 Å, so a line's fragment may be named without an H that bridges to the surface.", "scale": "The calculation gives only differences, so each functional is made to match one measured line of each element, which no shift depends on: Si 2p3/2 at 107.1 eV in SiH4 gas (our estimate from the 107.3 eV that Ozaki et al., 2016 give for Si 2p, which we take for the doublet's centre); C 1s at 290.84 eV in CH4 gas (as given by Wang and Chong, 2025); N 1s at 405.52 eV in NH3 gas (as given by Jana and Herbert, 2023); Ta 4f7/2 at 21.6 eV from the Fermi level in tantalum (as given by the X-Ray Data Booklet).", "known_errors": "Our lab check was on faces of metals, clean and with atoms or small molecules. r²SCAN missed 19 measured shifts of the substrate's own top atoms by 0.07 eV on average, or 20% of their mean size (RPBE by 0.06 eV and PBEsol by 0.06 eV), and by 0.1 at most, and had the right sign in 15 of the 15 of 0.2 eV or more. It missed 34 binding energies by 0.20 eV on average, or 0.05% (RPBE by 0.26 eV and PBEsol by 0.27 eV), and by 0.7 at most. In a change of those from one species or surface to another it missed by 0.29 eV, or 23% of the changes' mean size. That met our own marks. It had no case like this one, with such a species on this sort of substrate, so these values' errors may be larger. The scale of Ta is set in a metallic crystal, and carries over to other materials less well. On such scales r²SCAN's binding energies of gases were off from measurements by -0.1 to +0.1 eV for Sn, -1.2 to -0.3 eV for Ti, -1.1 to -0.3 eV for Cr, +0.3 to +0.4 eV for Fe and +0.2 to +0.9 eV for Co (at most 0.3%), and no other element was tested. A distance between such a line and another element's has that error too, and shifts between like compounds should be surer. On the molecules by which we chose the PAW files, r²SCAN's shifts differed on average from those of all-electron PySCF, whose whole core relaxes, by 0.18 eV for Si (7%; 6 molecules; 0.11 eV in the final-state part alone), 0.05 eV for C (1%; 10 molecules; 0.03 eV in the final-state part alone), 0.04 eV for N (1%; 8 molecules; 0.02 eV in the final-state part alone) and 0.19 eV for Ta (6%; 3 molecules; 0.07 eV in the final-state part alone). In tests on Al, Cu or Ru, a line moved by 0.02 eV on average and 0.07 at most with the holes twice as far apart, at the same coverage (6 holes, in PBEsol); by 0.01 eV on average and 0.02 at most with a finer k-mesh (6 holes, in PBEsol); by 0.04 eV on average and 0.14 at most with a cutoff of 600 eV and exact projectors (6 holes, in r²SCAN). At the top of a tall species the holes' distance moved one by 0.11 eV. No thicker slab of a metal was tested. No shift of a surface species from a free molecule was checked against measurements, and such a one also has the error of the face's vacuum level. The lines are for this coverage, and include the field of the species in the other cells. In three PBEsol tests outside metals, a quarter of the coverage moved a line by 0.14 to 0.37 eV, or 14 to 27% of the species' change to the vacuum level. A line also depends on its structure: bonds 0.02 Å shorter moved one molecule's Hf 4f by 0.22 eV.", "substrate": {"about": "Its own lines are of a hole in a supercell of 128 atoms of the bulk crystal, at the slab's calculated lattice. The scales' crystals have lattices of their own, so even a pure metal's line can differ a little from the one that sets its scale.", "doubt": "Ta's levels in the clean slab's middle lie 0.8 eV higher than the bulk's, from the Fermi level in r²SCAN. So the slab is probably too thin, or too distorted, and its lines and shifts may be off by as much.", "binding_energy_eV": {"Ta 4f7/2": {"r²SCAN": 24.02, "RPBE": 23.92, "PBEsol": 23.89}, "N 1s": {"r²SCAN": 398.42, "RPBE": 398.45, "PBEsol": 398.64}}, "clean_face's_work_function_eV": {"r²SCAN": 3.28, "RPBE": 3.18, "PBEsol": 3.49}, "work_function_with_the_species_in_r²SCAN_eV": 3.06}, "lines": [{"line": "Si 2p3/2", "atom": "Si1", "which_is": "Si in C3H9Si, bonded to 3 C, and to N of the surface", "atoms_like_it_with_itself": 1, "bond_lengths_ang": {"C": [1.87, 1.87, 1.89], "surface N": [1.78]}, "height_over_the_clean_face's_outermost_heavy_atom_ang": 2.1, "binding_energy_eV": {"r²SCAN": 101.38, "RPBE": 101.31, "PBEsol": 101.22}, "shifts": [{"from": "free SiHMe3's Si bonded to H and 3 C", "eV": {"r²SCAN": -1.31, "RPBE": -1.43, "PBEsol": -1.29}, "initial-state_part_in_r²SCAN_eV": 0.84, "final-state_part_in_r²SCAN_eV": -2.15}], "in_r²SCAN": {"bader_charge_without_and_with_the_hole_e": [2.84, 2.1], "species'_gain_of_bader_electrons_with_the_hole": 0.57, "correction_for_the_hole's_images_already_included_eV": -0.04}}, {"line": "C 1s", "atom": "C2", "which_is": "C in C3H9Si, bonded to 3 H and Si", "atoms_like_it_with_itself": 3, "bond_lengths_ang": {"H": [1.09, 1.09, 1.1], "Si": [1.87]}, "height_over_the_clean_face's_outermost_heavy_atom_ang": 2.8, "binding_energy_eV": {"r²SCAN": 285.08, "RPBE": 285.02, "PBEsol": 284.9}, "shifts": [{"from": "free SiHMe3's C bonded to 3 H and Si", "eV": {"r²SCAN": -1.56, "RPBE": -1.71, "PBEsol": -1.59}, "initial-state_part_in_r²SCAN_eV": 0.45, "final-state_part_in_r²SCAN_eV": -2.01}], "in_r²SCAN": {"bader_charge_without_and_with_the_hole_e": [-0.79, -1.45], "species'_gain_of_bader_electrons_with_the_hole": 0.36, "range_of_the_like_atoms'_initial-state_shifts_from_this_one_eV": [-0.09, 0.07], "correction_for_the_hole's_images_already_included_eV": -0.05}}, {"line": "N 1s", "atom": "N3", "which_is": "surface N bonded to 4 Ta, and to Si of the species", "atoms_like_it_with_itself": 1, "bond_lengths_ang": {"Ta": [2.22, 2.23, 2.27, 2.34], "species Si": [1.78]}, "height_over_the_clean_face's_outermost_heavy_atom_ang": 0.3, "binding_energy_eV": {"r²SCAN": 398.1, "RPBE": 398.14, "PBEsol": 398.29}, "shifts": [{"from": "the substrate's own line", "eV": {"r²SCAN": -0.32, "RPBE": -0.31, "PBEsol": -0.35}, "initial-state_part_in_r²SCAN_eV": -0.66, "final-state_part_in_r²SCAN_eV": 0.34}], "in_r²SCAN": {"bader_charge_without_and_with_the_hole_e": [-1.88, -1.55], "correction_for_the_hole's_images_already_included_eV": -0.01}}, {"line": "Ta 4f7/2", "atom": "Ta4", "which_is": "surface Ta bonded to H and 5 N", "atoms_like_it_with_itself": 1, "bond_lengths_ang": {"H": [1.79], "N": [2.24, 2.25, 2.3, 2.34, 2.35]}, "height_over_the_clean_face's_outermost_heavy_atom_ang": -0.5, "binding_energy_eV": {"r²SCAN": 23.63, "RPBE": 23.47, "PBEsol": 23.41}, "shifts": [{"from": "the substrate's own line", "eV": {"r²SCAN": -0.39, "RPBE": -0.44, "PBEsol": -0.48}, "initial-state_part_in_r²SCAN_eV": -0.54, "final-state_part_in_r²SCAN_eV": 0.15}], "in_r²SCAN": {"bader_charge_without_and_with_the_hole_e": [1.79, 1.23], "correction_for_the_hole's_images_already_included_eV": 0.0}}], "agreement_of_the_functionals": {"shifts_whose_sign_they_agree_on": 4, "shifts_whose_sign_they_disagree_on": 0, "their_mean_span": "0.10 eV, or 12% of the shifts' mean size"}, "clean_face's_top_atoms'_binding_energies_in_r²SCAN_eV": ["N bonded to 5 Ta, 0.0 Å deep: 397.65", "Ta bonded to 5 N, 0.7 Å deep: 23.85", "N bonded to 5 Ta, 0.6 Å deep: 397.33"], "structure": {"about": "In Å, with z along the outward normal. The atoms with lines are numbered, and the rest of the species and the slab's nearest atoms follow.", "cell_ang": [[12.409, 0.0, 0.0], [0.0, 12.409, 0.0], [0.0, 0.0, 19.0]], "atoms": ["Si1 0.00 0.00 0.00", "C2 -1.59 0.72 0.67", "N3 -0.16 -0.20 -1.76", "Ta4 -1.71 -1.73 -2.60", "C 1.37 1.26 0.31", "H 2.35 0.94 -0.07", "H 1.49 1.38 1.39", "H 1.16 2.26 -0.09", "C 0.54 -1.59 0.81", "H 1.51 -1.92 0.42", "H -0.18 -2.39 0.65", "H 0.67 -1.44 1.89", "H -2.43 0.05 0.51", "H -1.50 0.93 1.74", "H -1.81 1.69 0.19", "H -1.93 -1.90 -0.83", "Ta 1.21 1.21 -2.79", "Ta 1.17 -1.68 -2.76", "N -0.19 -3.36 -2.47", "N -3.39 -0.23 -2.64", "Ta -1.65 1.19 -2.78", "N -3.33 -3.35 -2.69", "N -1.84 -1.62 -4.95", "N -0.21 2.86 -2.47", "N 2.86 -0.25 -2.66", "Ta -0.20 -0.27 -4.77", "Ta -0.40 -3.34 -4.81", "Ta -3.12 -3.35 -4.84", "N 2.86 2.85 -2.67", "Ta -3.56 -0.25 -4.84", "Ta -1.67 -4.97 -2.79", "Ta -5.02 -1.86 -2.79", "N -3.30 2.84 -2.66", "Ta 1.18 4.53 -2.77", "Ta 4.54 1.42 -2.77"]}, "run_times": ["the ground state of a slab in VASP, in PBEsol and then RPBE and then r²SCAN (110 atoms): 2,350 s on 16 vCPUs (AMD EPYC).", "a core hole of a slab in VASP, in PBEsol and then RPBE and then r²SCAN, 4 runs (110 atoms): 1,552 to 3,388 s each on 16 vCPUs (AMD EPYC)."]}